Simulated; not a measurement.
{"formula": "LaMnO3", "space_group": "Pnma", "property": "lattice thermal conductivity", "of": {"temperature_K": 300}, "method": {"name": "harmonic phonons by finite displacements in r²SCAN+U", "program": "Our DFT code for the forces and phonopy 4.13 for the interpolation, with our own scripts for the force constants and sums", "known_error": "In our tests of r²SCAN, 11 of 136 crystals with a measured structure had an imaginary mode, and in 7 crystals whose lowest mode was at 20i to 73i cm⁻¹, VASP's lay within 9 cm⁻¹ of it."}, "notes": ["The electrons are smeared by 0.15 eV, which weakens any anomaly that comes from the Fermi surface.", "r²SCAN can invent an imaginary mode in a magnetic metal: in our test it gave a stable ferromagnet (hcp Co) a large one, in two programs.", "The k-points can move a metal's low modes far: in our tests a denser mesh raised one by half in one metal, and made a large imaginary one real in another.", "The remaining notes are on the crystal's structure and ground state.", "r²SCAN+U can choose the wrong magnetic order, or give one to a crystal that really has none."], "caution": "Some of these results are doubtful; see the notes after them.", "structure": {"cell": {"a": 5.56, "b": 7.865, "c": 5.548}, "sites": [["La", "4c", 0.0297, 0.25, 0.4934], ["Mn", "4a", 0, 0, 0], ["O", "4c", 0.4876, 0.25, 0.5728], ["O", "8d", 0.2181, 0.5391, 0.722]], "relaxed_in": "r²SCAN+U (U = 1.7 eV on Mn)", "starting_structure": "a measured one from the Crystallography Open Database"}, "values": {"conductivity_W_per_m_K": null}, "ground_state": {"method": "r²SCAN+U", "program": "our DFT code", "energy_above_hull_meV_per_atom": 0, "magnetic_order": "ferromagnetic", "kind_of_order_is_decided_in_this_method": false}, "notes_on_the_results": {"notes": ["No conductivity was calculated, since the Boltzmann equation needs every phonon to be real.", "The imaginary modes weren't calculated again with more k-points, although too few can make one where the bands are steep.", "There are imaginary modes at 2 of the 8 wavevectors that were calculated. The lowest calculated mode is 121i cm⁻¹ at Γ. It has 100% of its kinetic energy on O, and moves the atoms mostly along b. O moves furthest. So the crystal, as calculated, would distort at 0 K, unless zero-point motion prevents it. Heat can make such a structure stable, which harmonic phonons can't show.", "The remaining notes are on the crystal's structure and ground state.", "A state with opposed spins, which keeps the starting structure's unequal bonds, lies a little higher, and the real crystal may be in it.", "The crystal comes out as a metal with its U, which suits insulators: a U favours moments, and an order of charges or orbitals that would open a gap can be missed."]}, "run_times": {"this_property": ["Our DFT code, r²SCAN+U single point, 81 runs (spin-polarised): from 26 s (20 atoms, 192 k-points) to 5.3 min (40 atoms, 96 k-points) on 16 vCPUs (AMD EPYC), summing to 3.5 h.", "phonopy, phonon spectrum and thermal properties from given force constants (20 atoms): 3 s on 4 vCPUs (AMD EPYC).", "phonopy, phonon density of states from given force constants (20 atoms): 2 s on 4 vCPUs (AMD EPYC).", "Together these used 55 vCPU-hours."]}}